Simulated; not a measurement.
{"formula": "Ca2(PO4)Cl", "space_group": "Pbcm", "property": "infrared spectrum", "method": {"name": "r²SCAN, from the harmonic vibrations at Γ and the Born charges", "program": "dft", "known_error": "In our tests of r²SCAN on 200 measured infrared and Raman lines of 41 crystals, half of the frequencies were within 1.6% and nine in ten within 7%, soft ones worst, but no intensity was compared with a measurement."}, "notes": ["By symmetry, the optical modes are 12Ag + 14B1g + 12B2g + 10B3g, seen in Raman spectra alone; 11B1u + 13B2u + 11B3u, seen in infrared spectra alone; and 10Au, seen in neither.", "Only a few kinds of bond are examined in naming a mode's motion, so it may also stretch others.", "The lines are at their harmonic, transverse frequencies. Stability away from Γ wasn't calculated. Intensities are areas, averaged over directions and for a mole of the formula as it's written. A relative one has the largest as 100, and is null where symmetry forbids the line. Brackets give the direction of the field that is absorbed. Only the main shares of the kinetic energy are given.", "The remaining notes are on the crystal's structure and ground state.", "The gap in r²SCAN is typically 20 to 30% too narrow, by our tests."], "caution": "Some of these results are doubtful; see the notes after them.", "values": {"infrared_active_lines": 35, "strongest_line_cm-1": 1059, "its_intensity_km_per_mol": 807, "total_intensity_km_per_mol": 4588, "highest_polar_longitudinal_frequency_cm-1": 1122, "lines": [{"frequency_cm-1": 56, "symmetry": "Ag", "relative_intensity": null, "raman_active": true, "kinetic_energy": "Cl 96%"}, {"frequency_cm-1": 56, "symmetry": "B2u (∥ b)", "relative_intensity": 1, "raman_active": false, "kinetic_energy": "Cl 84%"}, {"frequency_cm-1": 95, "symmetry": "Au", "relative_intensity": null, "raman_active": false, "kinetic_energy": "O 43%, Ca 33%, P 24%", "motion": "shifts PO₄ groups"}, {"frequency_cm-1": 95, "symmetry": "B1u (∥ c)", "relative_intensity": 0, "raman_active": false, "kinetic_energy": "Ca 43%, O 38%, P 19%", "motion": "shifts PO₄ groups"}, {"frequency_cm-1": 106, "symmetry": "B2g", "relative_intensity": null, "raman_active": true, "kinetic_energy": "Ca 37%, Cl 36%, O 22%"}, {"frequency_cm-1": 114, "symmetry": "Ag", "relative_intensity": null, "raman_active": true, "kinetic_energy": "Ca 47%, O 32%, Cl 17%"}, {"frequency_cm-1": 116, "symmetry": "B1g", "relative_intensity": null, "raman_active": true, "kinetic_energy": "Ca 77%"}, {"frequency_cm-1": 129, "symmetry": "B1g", "relative_intensity": null, "raman_active": true, "kinetic_energy": "Cl 84%"}, {"frequency_cm-1": 133, "symmetry": "B2g", "relative_intensity": null, "raman_active": true, "kinetic_energy": "Ca 54%, O 39%"}, {"frequency_cm-1": 136, "symmetry": "B3u (∥ a)", "relative_intensity": 5, "raman_active": false, "kinetic_energy": "Cl 74%, Ca 24%"}, {"frequency_cm-1": 145, "symmetry": "B2u (∥ b)", "relative_intensity": 1, "raman_active": false, "kinetic_energy": "Ca 70%, Cl 20%"}, {"frequency_cm-1": 146, "symmetry": "B1u (∥ c)", "relative_intensity": 3, "raman_active": false, "kinetic_energy": "O 37%, Ca 36%, Cl 23%"}, {"frequency_cm-1": 148, "symmetry": "B1g", "relative_intensity": null, "raman_active": true, "kinetic_energy": "O 47%, Cl 19%, Ca 18%"}, {"frequency_cm-1": 149, "symmetry": "Ag", "relative_intensity": null, "raman_active": true, "kinetic_energy": "Ca 61%, Cl 33%"}, {"frequency_cm-1": 152, "symmetry": "B3g", "relative_intensity": null, "raman_active": true, "kinetic_energy": "O 46%, Ca 35%, P 18%"}, {"frequency_cm-1": 153, "symmetry": "Au", "relative_intensity": null, "raman_active": false, "kinetic_energy": "Ca 51%, O 48%"}, {"frequency_cm-1": 162, "symmetry": "B2g", "relative_intensity": null, "raman_active": true, "kinetic_energy": "O 55%, Ca 32%"}, {"frequency_cm-1": 165, "symmetry": "B2u (∥ b)", "relative_intensity": 0, "raman_active": false, "kinetic_energy": "Ca 50%, O 35%"}, {"frequency_cm-1": 168, "symmetry": "B3u (∥ a)", "relative_intensity": 0, "raman_active": false, "kinetic_energy": "Ca 64%, Cl 19%"}, {"frequency_cm-1": 171, "symmetry": "B2g", "relative_intensity": null, "raman_active": true, "kinetic_energy": "O 68%, P 20%"}, {"frequency_cm-1": 173, "symmetry": "B2u (∥ b)", "relative_intensity": 0, "raman_active": false, "kinetic_energy": "Ca 61%, Cl 23%"}, {"frequency_cm-1": 177, "symmetry": "B1g", "relative_intensity": null, "raman_active": true, "kinetic_energy": "Ca 61%, O 26%"}, {"frequency_cm-1": 178, "symmetry": "Ag", "relative_intensity": null, "raman_active": true, "kinetic_energy": "Ca 64%, O 17%"}, {"frequency_cm-1": 182, "symmetry": "B3u (∥ a)", "relative_intensity": 1, "raman_active": false, "kinetic_energy": "O 80%, Cl 17%", "motion": "turns PO₄ groups"}, {"frequency_cm-1": 193, "symmetry": "B1g", "relative_intensity": null, "raman_active": true, "kinetic_energy": "O 56%, Ca 43%", "motion": "turns PO₄ groups"}, {"frequency_cm-1": 193, "symmetry": "B1u (∥ c)", "relative_intensity": 5, "raman_active": false, "kinetic_energy": "O 50%, Ca 42%"}, {"frequency_cm-1": 197, "symmetry": "B3g", "relative_intensity": null, "raman_active": true, "kinetic_energy": "Cl 74%, Ca 23%"}, {"frequency_cm-1": 199, "symmetry": "Au", "relative_intensity": null, "raman_active": false, "kinetic_energy": "Cl 89%"}, {"frequency_cm-1": 199, "symmetry": "B2u (∥ b)", "relative_intensity": 0, "raman_active": false, "kinetic_energy": "Cl 46%, Ca 34%, O 17%"}, {"frequency_cm-1": 203, "symmetry": "B1g", "relative_intensity": null, "raman_active": true, "kinetic_energy": "O 48%, Ca 30%, P 18%"}, {"frequency_cm-1": 206, "symmetry": "B1u (∥ c)", "relative_intensity": 46, "raman_active": false, "kinetic_energy": "Ca 49%, O 43%"}, {"frequency_cm-1": 206, "symmetry": "B2g", "relative_intensity": null, "raman_active": true, "kinetic_energy": "Ca 45%, O 44%"}, {"frequency_cm-1": 215, "symmetry": "B3g", "relative_intensity": null, "raman_active": true, "kinetic_energy": "O 58%, Ca 40%", "motion": "turns PO₄ groups"}, {"frequency_cm-1": 215, "symmetry": "B1g", "relative_intensity": null, "raman_active": true, "kinetic_energy": "O 35%, Cl 32%, Ca 27%"}, {"frequency_cm-1": 217, "symmetry": "Ag", "relative_intensity": null, "raman_active": true, "kinetic_energy": "Cl 46%, Ca 34%, O 18%"}, {"frequency_cm-1": 221, "symmetry": "Au", "relative_intensity": null, "raman_active": false, "kinetic_energy": "O 48%, Ca 46%"}, {"frequency_cm-1": 222, "symmetry": "B3u (∥ a)", "relative_intensity": 12, "raman_active": false, "kinetic_energy": "Cl 62%, Ca 22%, O 15%"}, {"frequency_cm-1": 226, "symmetry": "B2u (∥ b)", "relative_intensity": 13, "raman_active": false, "kinetic_energy": "O 66%, Ca 23%"}, {"frequency_cm-1": 229, "symmetry": "B2g", "relative_intensity": null, "raman_active": true, "kinetic_energy": "Cl 43%, Ca 37%, O 19%"}, {"frequency_cm-1": 234, "symmetry": "Ag", "relative_intensity": null, "raman_active": true, "kinetic_energy": "Ca 62%, O 36%"}, {"frequency_cm-1": 238, "symmetry": "B2g", "relative_intensity": null, "raman_active": true, "kinetic_energy": "O 43%, Ca 37%"}, {"frequency_cm-1": 240, "symmetry": "B1g", "relative_intensity": null, "raman_active": true, "kinetic_energy": "Cl 41%, O 27%, Ca 23%"}, {"frequency_cm-1": 242, "symmetry": "B1u (∥ c)", "relative_intensity": 6, "raman_active": false, "kinetic_energy": "Cl 59%, O 20%, Ca 19%"}, {"frequency_cm-1": 250, "symmetry": "B3u (∥ a)", "relative_intensity": 53, "raman_active": false, "kinetic_energy": "Ca 61%, O 32%"}, {"frequency_cm-1": 255, "symmetry": "Au", "relative_intensity": null, "raman_active": false, "kinetic_energy": "Ca 65%, O 27%"}, {"frequency_cm-1": 258, "symmetry": "B3g", "relative_intensity": null, "raman_active": true, "kinetic_energy": "O 61%, Ca 24%"}, {"frequency_cm-1": 264, "symmetry": "B2u (∥ b)", "relative_intensity": 34, "raman_active": false, "kinetic_energy": "O 50%, Ca 38%"}, {"frequency_cm-1": 264, "symmetry": "B1u (∥ c)", "relative_intensity": 1, "raman_active": false, "kinetic_energy": "Ca 54%, O 39%"}, {"frequency_cm-1": 268, "symmetry": "Ag", "relative_intensity": null, "raman_active": true, "kinetic_energy": "O 63%, Ca 26%"}, {"frequency_cm-1": 273, "symmetry": "B2u (∥ b)", "relative_intensity": 9, "raman_active": false, "kinetic_energy": "Ca 56%, O 36%"}, {"frequency_cm-1": 275, "symmetry": "B1g", "relative_intensity": null, "raman_active": true, "kinetic_energy": "Ca 78%, O 21%"}, {"frequency_cm-1": 277, "symmetry": "B3g", "relative_intensity": null, "raman_active": true, "kinetic_energy": "Ca 74%, Cl 21%"}, {"frequency_cm-1": 278, "symmetry": "B3u (∥ a)", "relative_intensity": 0, "raman_active": false, "kinetic_energy": "Ca 84%"}, {"frequency_cm-1": 296, "symmetry": "B2g", "relative_intensity": null, "raman_active": true, "kinetic_energy": "Ca 44%, O 43%"}, {"frequency_cm-1": 298, "symmetry": "B1u (∥ c)", "relative_intensity": 10, "raman_active": false, "kinetic_energy": "O 83%, Ca 16%", "motion": "turns PO₄ groups"}, {"frequency_cm-1": 301, "symmetry": "B1g", "relative_intensity": null, "raman_active": true, "kinetic_energy": "O 53%, Ca 32%"}, {"frequency_cm-1": 306, "symmetry": "B2u (∥ b)", "relative_intensity": 2, "raman_active": false, "kinetic_energy": "O 69%, Ca 20%", "motion": "turns PO₄ groups"}, {"frequency_cm-1": 388, "symmetry": "B3g", "relative_intensity": null, "raman_active": true, "kinetic_energy": "O 98%", "motion": "bends PO₄ groups"}, {"frequency_cm-1": 392, "symmetry": "Ag", "relative_intensity": null, "raman_active": true, "kinetic_energy": "O 96%", "motion": "bends PO₄ groups"}, {"frequency_cm-1": 410, "symmetry": "Au", "relative_intensity": null, "raman_active": false, "kinetic_energy": "O 99%", "motion": "bends PO₄ groups"}, {"frequency_cm-1": 422, "symmetry": "B3u (∥ a)", "relative_intensity": 0, "raman_active": false, "kinetic_energy": "O 99%", "motion": "bends PO₄ groups"}, {"frequency_cm-1": 450, "symmetry": "B3g", "relative_intensity": null, "raman_active": true, "kinetic_energy": "O 99%", "motion": "bends PO₄ groups"}, {"frequency_cm-1": 457, "symmetry": "Ag", "relative_intensity": null, "raman_active": true, "kinetic_energy": "O 99%", "motion": "bends PO₄ groups"}, {"frequency_cm-1": 483, "symmetry": "Au", "relative_intensity": null, "raman_active": false, "kinetic_energy": "O 100%", "motion": "bends PO₄ groups"}, {"frequency_cm-1": 500, "symmetry": "B3u (∥ a)", "relative_intensity": 0, "raman_active": false, "kinetic_energy": "O 99%", "motion": "bends PO₄ groups"}, {"frequency_cm-1": 520, "symmetry": "B1u (∥ c)", "relative_intensity": 2, "raman_active": false, "kinetic_energy": "O 75%, P 24%", "motion": "bends PO₄ groups"}, {"frequency_cm-1": 525, "symmetry": "B2u (∥ b)", "relative_intensity": 14, "raman_active": false, "kinetic_energy": "O 76%, P 23%", "motion": "bends PO₄ groups"}, {"frequency_cm-1": 538, "symmetry": "B2g", "relative_intensity": null, "raman_active": true, "kinetic_energy": "O 76%, P 23%", "motion": "bends PO₄ groups"}, {"frequency_cm-1": 547, "symmetry": "B1g", "relative_intensity": null, "raman_active": true, "kinetic_energy": "O 76%, P 22%", "motion": "bends PO₄ groups"}, {"frequency_cm-1": 582, "symmetry": "Au", "relative_intensity": null, "raman_active": false, "kinetic_energy": "O 72%, P 26%", "motion": "bends PO₄ groups"}, {"frequency_cm-1": 584, "symmetry": "B1u (∥ c)", "relative_intensity": 9, "raman_active": false, "kinetic_energy": "O 72%, P 26%", "motion": "bends PO₄ groups"}, {"frequency_cm-1": 588, "symmetry": "B3u (∥ a)", "relative_intensity": 16, "raman_active": false, "kinetic_energy": "O 72%, P 26%", "motion": "bends PO₄ groups"}, {"frequency_cm-1": 595, "symmetry": "B2u (∥ b)", "relative_intensity": 5, "raman_active": false, "kinetic_energy": "O 79%, P 19%", "motion": "bends PO₄ groups"}, {"frequency_cm-1": 601, "symmetry": "B3g", "relative_intensity": null, "raman_active": true, "kinetic_energy": "O 74%, P 24%", "motion": "bends PO₄ groups"}, {"frequency_cm-1": 602, "symmetry": "Ag", "relative_intensity": null, "raman_active": true, "kinetic_energy": "O 75%, P 23%", "motion": "bends PO₄ groups"}, {"frequency_cm-1": 607, "symmetry": "B2g", "relative_intensity": null, "raman_active": true, "kinetic_energy": "O 77%, P 21%", "motion": "bends PO₄ groups"}, {"frequency_cm-1": 618, "symmetry": "B1g", "relative_intensity": null, "raman_active": true, "kinetic_energy": "O 79%, P 19%", "motion": "bends PO₄ groups"}, {"frequency_cm-1": 942, "symmetry": "Au", "relative_intensity": null, "raman_active": false, "kinetic_energy": "O 97%", "motion": "stretches P–O symmetrically"}, {"frequency_cm-1": 946, "symmetry": "B3g", "relative_intensity": null, "raman_active": true, "kinetic_energy": "O 96%", "motion": "stretches P–O symmetrically"}, {"frequency_cm-1": 948, "symmetry": "B3u (∥ a)", "relative_intensity": 4, "raman_active": false, "kinetic_energy": "O 98%", "motion": "stretches P–O symmetrically"}, {"frequency_cm-1": 950, "symmetry": "Ag", "relative_intensity": null, "raman_active": true, "kinetic_energy": "O 98%", "motion": "stretches P–O symmetrically"}, {"frequency_cm-1": 985, "symmetry": "B1u (∥ c)", "relative_intensity": 67, "raman_active": false, "kinetic_energy": "O 57%, P 43%", "motion": "stretches P–O antisymmetrically"}, {"frequency_cm-1": 988, "symmetry": "B2g", "relative_intensity": null, "raman_active": true, "kinetic_energy": "O 57%, P 43%", "motion": "stretches P–O antisymmetrically"}, {"frequency_cm-1": 1016, "symmetry": "B2u (∥ b)", "relative_intensity": 96, "raman_active": false, "kinetic_energy": "O 59%, P 41%", "motion": "stretches P–O antisymmetrically"}, {"frequency_cm-1": 1017, "symmetry": "B1g", "relative_intensity": null, "raman_active": true, "kinetic_energy": "O 58%, P 42%", "motion": "stretches P–O antisymmetrically"}, {"frequency_cm-1": 1041, "symmetry": "B1u (∥ c)", "relative_intensity": 38, "raman_active": false, "kinetic_energy": "O 57%, P 43%", "motion": "stretches P–O antisymmetrically"}, {"frequency_cm-1": 1044, "symmetry": "B3g", "relative_intensity": null, "raman_active": true, "kinetic_energy": "O 61%, P 39%", "motion": "stretches P–O antisymmetrically"}, {"frequency_cm-1": 1047, "symmetry": "Au", "relative_intensity": null, "raman_active": false, "kinetic_energy": "O 58%, P 42%", "motion": "stretches P–O antisymmetrically"}, {"frequency_cm-1": 1059, "symmetry": "Ag", "relative_intensity": null, "raman_active": true, "kinetic_energy": "O 59%, P 40%", "motion": "stretches P–O antisymmetrically"}, {"frequency_cm-1": 1059, "symmetry": "B3u (∥ a)", "relative_intensity": 100, "raman_active": false, "kinetic_energy": "O 58%, P 42%", "motion": "stretches P–O antisymmetrically"}, {"frequency_cm-1": 1070, "symmetry": "B2g", "relative_intensity": null, "raman_active": true, "kinetic_energy": "O 56%, P 43%", "motion": "stretches P–O antisymmetrically"}, {"frequency_cm-1": 1070, "symmetry": "B1g", "relative_intensity": null, "raman_active": true, "kinetic_energy": "O 56%, P 43%", "motion": "stretches P–O antisymmetrically"}, {"frequency_cm-1": 1096, "symmetry": "B2u (∥ b)", "relative_intensity": 12, "raman_active": false, "kinetic_energy": "O 55%, P 44%", "motion": "stretches P–O antisymmetrically"}]}, "structure": {"cell": {"a": 6.169, "b": 6.984, "c": 10.798}, "sites": [["Ca", "4c", 0.1323, 0.25, 0], ["Ca", "4d", 0.37, 0.5286, 0.25], ["P", "4c", 0.6358, 0.25, 0], ["O", "8e", 0.217, 0.576, 0.0231], ["O", "8e", 0.4878, 0.2284, 0.6151], ["Cl", "4d", 0.0124, 0.2878, 0.25]], "relaxed_in": "r²SCAN", "starting_structure": "a measured one from the Crystallography Open Database"}, "ground_state": {"method": "r²SCAN", "program": "dft", "energy_above_hull_meV_per_atom": 0, "magnetic_order": "none"}, "notes_on_the_results": {"notes": ["The second strongest line, at 1016 cm⁻¹, is 96% as strong as the strongest, so a small error could make them change places.", "The Born charges, as means over directions and each element's atoms, are 2.46 for Ca, 3.35 for P, −1.79 for O and −1.13 for Cl. A line's dipole needn't follow from the mean Born charges, since their principal values run from −2.50 to −1.26 for O and from −1.35 to −0.73 for Cl."]}, "run_times": {"this_property": ["r²SCAN DFPT Γ-point phonons, permittivity and Born charges with their ground state (32 atoms, 24 k-points, further k-points of its own for the field's response): 82 s on 16 vCPUs (AMD EPYC)."]}}